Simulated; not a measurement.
{"title": "A matched pair for the selective deposition of Ru: RuO₄, with hexyne as the inhibitor, on TiN(100) and on SiO₂", "precursor": "RuO₄ [ruthenium tetroxide]", "inhibitor": "hexyne [3-hexyne]", "co-reactant": "H₂ [hydrogen]", "series": ["Selective deposition: each precursor, after hexyne [3-hexyne], on two surfaces. The first is bare TiN(100), and the second is amorphous SiO₂ with 4.1 OH per nm²", "Selective deposition: RuO₄ [ruthenium tetroxide], after each inhibitor, on two surfaces. The first is bare TiN(100), and the second is amorphous SiO₂ with 4.1 OH per nm²"], "method": "Plane-wave PAW DFT, on periodic slabs. Learned potentials quenched any glass and proposed the poses and paths, and r²SCAN+rVV10 refined the lowest, so it gives the structures, bond lengths and charges. The other functionals' energies are single points on those structures, with hybrids only where the slab has a gap. A lower pose or path may exist, and only a few sorts of first reaction were searched. On a layer those were up to three sorts at what is left of the surface, and one attack on the inhibitor.", "known_errors": "Such calculations failed our test of whether they predict a measured selectivity. A kinetic rule, which we fixed beforehand, turned their energies into a call of growth on one surface, on the other, or with no selectivity. It was right for 22 of 50 published cases (44%), where always saying “no selectivity” is right for 25. Of the 25 selective cases it got 6 and had 3 backwards, and it called 9 of the other 25 selective. Where all the functionals agreed it was right for 19 of 38. On 24 further cases it got 11, as does that same guess. This tests the slabs, the energies and that rule together, and says nothing of any one energy's accuracy. The simpler comparisons of rates that are given here weren't tested themselves, and neither they nor the methods' agreement should be read as a forecast of whether or where a film grows. Each surface is one small, ideal patch, which is taken to stay as it is. A rate is that of the most reactive site that was found, however scarce, so a face with few such sites can seem as reactive as one with many. Steps, grain boundaries, dirt, later reactions, the precursor's decomposition in the gas and the growth of nuclei are left out, so a ratio of first steps' rates isn't a film's selectivity. This method's transition states missed our check against measurements: r²SCAN+rVV10 put 18 of 19, mostly of small molecules on silicon and metals, lower against the gas than experiments do, and was off by 0.38 eV on average (76% of their mean size, or 3.7 decades in a rate at 250 °C), and rev-vdW-DF2 by 0.30 eV (59%). A second check judged r²SCAN+rVV10's mean errors by pass marks that we fixed beforehand. Its measurements are mostly of small molecules, and its desorptions mostly of weakly bound ones, near 200 K. The 55 free-energy barriers to desorption from metals were 22% off, mostly too high, which passes, but is no better than guessing one value for all (rev-vdW-DF2 was 30% off, mostly too low, and misses). Without Au and Ag r²SCAN+rVV10's error is 32%, which would miss. The 31 on bare oxides and graphite were 18% off, which passes (rev-vdW-DF2 was 29% off, and misses). The 20 prefactors of desorption were 1.5 decades off, mostly too high, which only just passes, but is no better than guessing one value for all. The 16 free-energy barriers to a first reaction on metals were 26% off, mostly too low, which misses (rev-vdW-DF2 was 26% off, mostly too low, and misses). The 14 free-energy barriers to a layer's decomposition on metals were 51% off, mostly too high, which misses, and is no better than guessing one value for all (rev-vdW-DF2 was 50% off, and misses). The worst was four times too high, in a perfect layer that left its fragments no free site, and 3 more layers gave no value. The 10 chances that a precursor reacts at a collision were 4.2 decades off, too high in 8, which misses, and is no better than guessing one value for all (rev-vdW-DF2 was 4.0 decades off, too high in 8, and misses). About half of those references are our estimates from the dose that saturates a face, whereas the calculation is for its best site. The 12 chances that H₂ or CH₄ reacts at a collision with a metal were 1.6 decades off, too high in 12, which passes (rev-vdW-DF2 was 1.0 decades off, too high in 10, and passes). The 43 full layers' densities were 27% off, which misses. On metals the outcome was right for 42 of 43 molecules that react on heating, and 18 of 27 that leave whole, which misses. Another 5 of its slowest cases hadn't ended. No rate was checked for a precursor of Mo, Ru or Hf, on a native oxide, or for any precursor on a layer. The SiO₂ slab isn't in its lowest form. The values here count from the slab as it was prepared, unless they say otherwise.", "definitions": "Energies are electronic ones, in eV, with no zero-point term. A binding energy, a top and a reaction energy count from the surface and the molecule apart, and are negative where they lie lower. A reaction's top is its highest saddle, or what stands in for one, and its products may lie higher still. Its barrier is that top above the whole molecule's bound state, as it's given. No barrier was searched between that state and the gas or a path's start, so the desorption barrier is taken as the binding's size. A reaction's values are those of the site where its path was followed, and its product may lie lower at another. A table of the fastest reaction's rates takes each method's own fastest at each temperature. But on a layer each reaction's way in from the gas was followed too, and gives the top where it's the harder step. A layer's loss counts from the intact layer, with any co-reactant apart. It's that of one of the better-held molecules, so a weaker one may go sooner, and the last ones later. A method that has no value for it is given r²SCAN+rVV10's in the fates. Those and the uptakes are a freshly dosed layer's, before any co-reactant. A star marks what is bound to the surface, and ·H a molecule or ligand that has taken up a hydrogen.", "rates": {"about": "Rates are by transition-state theory, from each named method's energies on r²SCAN+rVV10's structures, with a value for each temperature. The spread is the range of the methods' logarithms. rev-vdW-DF2 and optB88-vdW are close kin, so their agreement shows little. Gases are ideal, with their translation, rigid rotation, symmetry number and spin. Calculated vibrations are r²SCAN+rVV10's harmonic ones, of the whole molecule and of the surface's light atoms that it engages. A small imaginary one counts as real, and any under 50 cm⁻¹ is raised to that. Vibrations from the clean face are r²SCAN+rVV10's harmonic ones for the same sort of state without the inhibitor, so they leave out any entropy that crowding takes. Estimated vibrations come from a rule of ours, which turns a gas's rigid motions into soft vibrations and is fitted to calculated ones, so their prefactors are only typical ones. On 919 calculated states, most of them outside that fit, it misses the free energy's thermal part by 12% on average (about 13-fold in a rate at 280 °C), and by far more with bulky ligands, so it's shifted to match a like calculated state where there is one. Every site is taken to cover 0.2 nm², to match the calculated one, to ignore its neighbours and to trap each molecule that strikes it while it's empty. Desorption follows from that by detailed balance. “At once” marks a constant over kT/h, about 10¹³ s⁻¹, where this theory fails and no spread is given. A reaction's rate is how fast an unreacted site is converted for good, if that were its only reaction. A product can fall back until its by-product leaves, or until a further step uses it up, which is assumed to take a second. Only the time that a site spends unreacted is counted, so a rate can exceed that step's. A reaction with no barrier, whose product lies below the bound molecule, is taken straight from the gas, with no wait as that molecule, so its rate is an upper limit. A layer's group that leaves as a molecule counts as lost only once it's in the gas. An H atom that splits off an arriving molecule on a metal is assumed not to return. The rate includes the wait for a molecule, so it can't exceed the collisions, and methods that all reach that limit may still differ on the barrier. Tunnelling, other conformers and a weakly bound molecule's free gliding are left out, so the spread isn't the whole error. These are single steps on an ideal face, and not rates of growth.", "celsius": [150, 250, 350], "pressures_Pa": {"precursor": 10, "inhibitor": 100, "co-reactant": 100}}, "surfaces": {"TiN(100)": {"is": "bare TiN(100)", "work_function_eV": {"r²SCAN+rVV10": 2.79}}, "SiO₂": {"is": "amorphous SiO₂ with 4.1 OH per nm²", "note": "This is one patch of 1.5 nm² of one glass, whose sites differ from each other and from other patches'. It has strained small rings, and hollows about 5 Å deep.", "slab's_band_edges_from_the_vacuum_eV": {"r²SCAN+rVV10": {"highest_filled": -8.15, "lowest_empty": -1.93}, "HSE06-D3(BJ)": {"highest_filled": -9.09, "lowest_empty": -1.75}}}}, "precursor_on_the_clean_surfaces": {"TiN(100)": {"cell": "1.16 nm², 104 atoms before the gas, 3×3 k-points and 540 eV", "doubts": ["Some of these results are doubtful; see the notes after them."], "whole_molecule": {"shortest_distances_Å": {"its O to the face's Ti": 1.73, "its Ru to the face's N": 1.98}, "its_most_stretched_bond": "Ru–O, by 22%", "bader_charge_of_the_bound_molecule_e": -2.63, "binding_energy_eV": {"r²SCAN+rVV10": -8.75, "rev-vdW-DF2": -7.29, "optB88-vdW": -7.72, "spread": "1.46 eV (17%)"}, "vibrations": "calculated", "desorption": {"log10_prefactor_per_second_at_250_C": 17.5, "log10_rate_constant_per_second": {"r²SCAN+rVV10": [-85.8, -66.1, -52.7], "rev-vdW-DF2": [-68.4, -51.9, -40.8], "optB88-vdW": [-73.5, -56.1, -44.3], "spread": [17.4, 14.2, 11.9]}}}, "fastest_reaction_by_r²SCAN+rVV10_at_250_C": {"equation": "RuO₄ → RuO₂* + O* + O*, in which further bonds part too", "doubts": ["Some of these results are doubtful; see the notes after them."], "sort": "scission of its Ru–O bond", "lengths_at_its_top_Å": {"Ru–O, parting": 2.93}, "bader_charge_of_the_gas's_atoms_at_its_end_e": -3.13, "barrier_eV": {"r²SCAN+rVV10": 1.77, "rev-vdW-DF2": 1.67, "optB88-vdW": 1.65, "spread": "0.12 eV (7%)"}, "top_eV": {"r²SCAN+rVV10": -6.99, "rev-vdW-DF2": -5.62, "optB88-vdW": -6.07, "spread": "1.37 eV (20%)"}, "reaction_energy_eV": {"r²SCAN+rVV10": -7.85, "rev-vdW-DF2": -6.43, "optB88-vdW": -6.95, "spread": "1.42 eV (18%)"}, "vibrations": "calculated", "log10_prefactor_per_second_at_250_C": 12.9, "notes_on_the_results": {"doubts": ["By r²SCAN+rVV10 at 250 °C its product mostly falls back, so its rate rests on the assumed further step, and would be higher if that is quicker.", "One of its bonds parts where no saddle was located, so its saddle is that of another stage.", "Bonds other than its own changed too, and the energies include that."]}}, "log10_rate_of_the_fastest_reaction_per_site_per_second": {"r²SCAN+rVV10": [-10.1, -8.1, -6.7], "rev-vdW-DF2": [-9.6, -7.7, -6.3], "optB88-vdW": [-8.6, -6.8, -5.6], "spread": [1.5, 1.3, 1.1]}, "notes_on_the_results": {"doubts": ["The bound molecule has a bond far longer than in the gas (Ru–O, by 22%), so it's only loosely called whole."]}}, "SiO₂": {"cell": "1.45 nm², 101 atoms before the gas, 1×1 k-points and 540 eV", "whole_molecule": {"shortest_distances_Å": {"its Ru to the face's O": 3.24}, "bader_charge_of_the_bound_molecule_e": -0.02, "binding_energy_eV": {"r²SCAN+rVV10": -0.64, "rev-vdW-DF2": -0.49, "optB88-vdW": -0.7, "HSE06-D3(BJ)": -0.7, "ωB97M-V": -0.62, "spread": "0.21 eV (33%)"}, "vibrations": "calculated", "desorption": {"log10_prefactor_per_second_at_250_C": 15.2, "log10_rate_constant_per_second": {"r²SCAN+rVV10": [8.9, 10.1, 10.9], "rev-vdW-DF2": [10.6, 11.5, 12.1], "optB88-vdW": [8.2, 9.5, 10.4], "HSE06-D3(BJ)": [8.2, 9.6, 10.5], "ωB97M-V": [9.1, 10.3, 11.1], "spread": [2.4, 2.0, 1.7]}}}, "fastest_reaction_by_r²SCAN+rVV10_at_250_C": {"equation": "O–H* + RuO₄ → O–RuO₃(OH)*", "doubts": ["Some of these results are doubtful; see the notes after them."], "sort": "addition of the face's O–H to its oxo ligand", "lengths_at_its_top_Å": {"O–H, parting": 1.39, "H–O, forming": 1.07, "Ru–O, forming": 2.22}, "bader_charge_of_the_gas's_atoms_at_its_end_e": -0.1, "barrier_eV": {"r²SCAN+rVV10": 1.28, "rev-vdW-DF2": 1.2, "optB88-vdW": 1.24, "HSE06-D3(BJ)": 1.5, "ωB97M-V": 1.59, "spread": "0.39 eV (30%)"}, "top_eV": {"r²SCAN+rVV10": 0.64, "rev-vdW-DF2": 0.71, "optB88-vdW": 0.53, "HSE06-D3(BJ)": 0.81, "ωB97M-V": 0.97, "spread": "0.44 eV (69%)"}, "reaction_energy_eV": {"r²SCAN+rVV10": 0.51, "rev-vdW-DF2": 0.62, "optB88-vdW": 0.41, "HSE06-D3(BJ)": 0.64, "ωB97M-V": 0.67, "spread": "0.26 eV (51%)"}, "vibrations": "calculated", "log10_prefactor_per_second_at_250_C": 11.0, "notes_on_the_results": {"doubts": ["By r²SCAN+rVV10 at 250 °C its product mostly falls back, so its rate rests on the assumed further step, and would be higher if that is quicker."]}}, "log10_rate_of_the_fastest_reaction_per_site_per_second": {"r²SCAN+rVV10": [-19.1, -17.8, -16.9], "rev-vdW-DF2": [-20.4, -18.8, -17.7], "optB88-vdW": [-17.9, -16.8, -16.0], "HSE06-D3(BJ)": [-20.7, -19.1, -17.9], "ωB97M-V": [-21.1, -19.4, -18.2], "spread": [3.2, 2.6, 2.2]}}}, "inhibitor_on_the_clean_surfaces": {"TiN(100)": {"cell": "1.16 nm², 104 atoms before the gas, 3×3 k-points and 510 eV", "whole_molecule": {"shortest_distances_Å": {"its C to the face's Ti": 2.04}, "its_most_stretched_bond": "C–C, by 9%", "bader_charge_of_the_bound_molecule_e": -0.81, "binding_energy_eV": {"r²SCAN+rVV10": -1.14, "rev-vdW-DF2": -0.75, "optB88-vdW": -0.95, "spread": "0.39 eV (34%)"}, "vibrations": "calculated", "desorption": {"log10_prefactor_per_second_at_250_C": 17.9, "log10_rate_constant_per_second": {"r²SCAN+rVV10": [4.8, 7.4, 9.0], "rev-vdW-DF2": [9.4, 11.1, 12.2], "optB88-vdW": [7.0, 9.1, 10.5], "spread": [4.6, 3.7, 3.2]}}}, "fastest_reaction_by_r²SCAN+rVV10_at_250_C": {"equation": "hexyne → C₆H₉* + H*, by C–H scission, on the face's metal atoms", "doubts": ["Some of these results are doubtful; see the notes after them."], "sort": "scission of one of its C–H bonds on the face's metal atoms", "lengths_at_its_top_Å": {"C–H, parting": 1.64}, "bader_charge_of_the_gas's_atoms_at_its_end_e": -1.1, "barrier_eV": {"r²SCAN+rVV10": 1.34, "rev-vdW-DF2": 1.21, "optB88-vdW": 1.23, "spread": "0.13 eV (10%)"}, "top_eV": {"r²SCAN+rVV10": 0.21, "rev-vdW-DF2": 0.46, "optB88-vdW": 0.28, "spread": "0.25 eV (119%)"}, "reaction_energy_eV": {"r²SCAN+rVV10": -0.83, "rev-vdW-DF2": -0.46, "optB88-vdW": -0.69, "spread": "0.37 eV (45%)"}, "vibrations": "calculated", "log10_prefactor_per_second_at_250_C": 13.6, "notes_on_the_results": {"doubts": ["By r²SCAN+rVV10 at 250 °C its H could return within a second, so its rate holds only if that H is carried off.", "Its reaction energy is that of a lower form of the product, to which no way was calculated."]}}, "log10_rate_of_the_fastest_reaction_per_site_per_second": {"r²SCAN+rVV10": [-0.8, 0.0, 0.2], "rev-vdW-DF2": [-3.1, -2.4, -1.8], "optB88-vdW": [-1.0, -0.6, -0.4], "spread": [2.3, 2.4, 2.0]}, "other_reactions": [{"equation": "hexyne → C₆H₁₀*, with new covalent bonds", "r²SCAN+rVV10": {"top_eV": -0.08, "reaction_energy_eV": -0.85}, "notes_on_the_results": {"doubts": ["At 250 °C its product mostly falls back."]}}, {"equation": "hexyne → C₆H₉* + H*, by C–H scission, with the H going to the face's N", "r²SCAN+rVV10": {"top_eV": 0.12, "reaction_energy_eV": -0.33}, "notes_on_the_results": {"doubts": ["At 250 °C its product mostly falls back."]}}]}}, "inhibitor_layers": {"TiN(100)": {"form": "a layer of C₆H₉ from hexyne, held by C–Ti bonds (hexyne → C₆H₉* + ½ H₂)", "doubts": ["Some of these results are doubtful; see the notes after them."], "molecules_in_the_cell": 5, "molecules_per_nm2": 2.8, "height_Å": 5.1, "bonds_to_the_face": {"C–Ti": {"for_each_molecule": 2.0, "mean_Å": 2.38}}, "share_of_the_face_hidden_from_above": 0.89, "widest_opening_from_above_Å": 1.5, "widest_opening_with_one_missing_Å": 4.6, "energy_of_adding_the_first_eV": {"r²SCAN+rVV10": -0.92, "rev-vdW-DF2": -0.7, "optB88-vdW": -0.86, "spread": "0.22 eV (24%)"}, "notes_on_the_results": {"doubts": ["The program warned of the cell with 1 molecule (density in vacuum).", "The program warned of the cell with 2 molecules (density in vacuum).", "The program warned of the cell with 3 molecules (density in vacuum).", "The program warned of the cell with 4 molecules (density in vacuum).", "The program warned of the cell with 5 molecules (density in vacuum).", "The program warned of the cell with 6 molecules (density in vacuum).", "The program warned of the layer with a hole (density in vacuum)."]}}, "SiO₂": {"form": "a layer of C₆H₁₁ from hexyne, held by C–O bonds, in place of some of the face's H (hexyne + H* → C₆H₁₁*)", "doubts": ["Some of these results are doubtful; see the notes after them."], "molecules_in_the_cell": 5, "molecules_per_nm2": 3.4, "height_Å": 4.4, "bonds_to_the_face": {"C–O": {"for_each_molecule": 1.0, "mean_Å": 1.39}}, "share_of_the_face_hidden_from_above": 0.94, "widest_opening_from_above_Å": 1.2, "widest_opening_with_one_missing_Å": 4.1, "face's_protons_left_in_the_cell": {"O–H": 1}, "energy_of_adding_the_first_eV": {"r²SCAN+rVV10": -1.68, "rev-vdW-DF2": -1.61, "optB88-vdW": -1.79, "HSE06-D3(BJ)": -1.78, "ωB97M-V": -1.64, "spread": "0.18 eV (11%)"}, "notes_on_the_results": {"doubts": ["By r²SCAN+rVV10 this form wouldn't be taken up in 100 s at 100 Pa and then stay for a second, between 100 and 300 °C, so the layer may not form.", "The layer with a hole lies 0.3 eV above the best packing of as many molecules, and one of its face's atoms is 1.6 Å from its place on the clean face. So the hole may be more reactive than a site that was never filled."]}}}, "precursor_on_a_full_layer": {"TiN(100)": {"cell": "1.78 nm², with 235 atoms in the slab and its layer, 2×2 k-points and a cutoff of 540 eV", "not_searched": ["No further reaction was searched, since in the learned potential the precursor reacts freely with the face itself.", "The products of scission of its Ru–O bond didn't keep their bonds as DFT relaxed them."], "whole_molecule": {"shortest_distances_Å": {"its O to the face's Ti": 1.76}, "height_of_its_Ru_above_the_undisturbed_layer's_highest_heavy_atom_Å": -1.5, "bader_charge_of_the_bound_molecule_e": -1.67, "binding_energy_eV": {"r²SCAN+rVV10": -4.76, "rev-vdW-DF2": -3.7, "optB88-vdW": -4.1, "spread": "1.06 eV (22%)"}, "vibrations": "estimated", "desorption": {"log10_prefactor_per_second_at_250_C": 17.8, "log10_rate_constant_per_second": {"r²SCAN+rVV10": [-38.6, -27.8, -20.5], "rev-vdW-DF2": [-26.0, -17.6, -12.0], "optB88-vdW": [-30.8, -21.5, -15.2], "spread": [12.6, 10.2, 8.5]}}}, "fastest_reaction_by_r²SCAN+rVV10_at_250_C": {"equation": "RuO₄ → its products* (Ru–O parted)", "doubts": ["Some of these results are doubtful; see the notes after them."], "sort": "the reaction of a pose as DFT relaxed it", "reaction_energy_eV": {"r²SCAN+rVV10": -7.01, "rev-vdW-DF2": -5.78, "optB88-vdW": -6.16, "spread": "1.23 eV (18%)"}, "vibrations": "estimated", "notes_on_the_results": {"doubts": ["No barrier was found on the path to its product, so its rate is an upper limit.", "That nothing hinders its way from the gas is the learned potential's finding alone.", "Other bonds changed too, or an inhibitor was pushed up, and the energies include that."]}}, "log10_rate_of_the_fastest_reaction_per_site_per_second": {"r²SCAN+rVV10": [4.3, 4.3, 4.2], "rev-vdW-DF2": [4.3, 4.3, 4.2], "optB88-vdW": [4.3, 4.3, 4.2], "spread": [0.0, 0.0, 0.0]}}, "SiO₂": "It wasn't calculated, since this layer isn't shown to stay at any of these temperatures, by any of the methods."}, "precursor_on_a_layer_with_one_molecule_missing": {"TiN(100)": {"cell": "1.78 nm², with 220 atoms in the slab and its layer, 2×2 k-points and a cutoff of 540 eV", "not_searched": ["No further reaction was searched, since in the learned potential the precursor reacts freely with the face itself."], "whole_molecule": "No adsorbed state in which it stays whole is given.", "fastest_reaction_by_r²SCAN+rVV10_at_250_C": {"equation": "RuO₄ → RuO₃* + O*", "doubts": ["Some of these results are doubtful; see the notes after them."], "sort": "scission of its Ru–O bond", "reaction_energy_eV": {"r²SCAN+rVV10": -8.52, "rev-vdW-DF2": -7.04, "optB88-vdW": -7.49, "spread": "1.48 eV (17%)"}, "vibrations": "from the clean face", "notes_on_the_results": {"doubts": ["A constrained structure stands in for its transition state, so its rate is rough.", "No top was located before its product, and none is given. A constrained structure beyond that product stands in for one in its rates, which would be about the same without it.", "Other bonds changed too, or an inhibitor was pushed up, and the energies include that."]}}, "log10_rate_of_the_fastest_reaction_per_site_per_second": {"r²SCAN+rVV10": [4.3, 4.3, 4.2], "rev-vdW-DF2": [4.3, 4.3, 4.2], "optB88-vdW": [4.3, 4.3, 4.2], "spread": [0.0, 0.0, 0.0]}, "other_reactions": [{"equation": "RuO₄ → its products* (Ru–O parted)", "doubts": ["Some of these results are doubtful; see the notes after them."], "r²SCAN+rVV10": {"reaction_energy_eV": -8.6}, "notes_on_the_results": {"doubts": ["No barrier was found.", "That nothing hinders its way from the gas is the learned potential's finding alone."]}}], "notes_on_the_results": {"doubts": ["No sound bound state of the whole precursor was found, but a pose reacted as DFT relaxed it."]}}, "SiO₂": "It wasn't calculated, since this layer isn't shown to stay at any of these temperatures, by any of the methods."}, "comparison": {"about": "These are calculated steps on ideal slabs, and no forecast of whether or where a film grows, even where the methods agree. A rule that we built on such steps called 22 of 50 published cases of selective deposition rightly (44%), where always saying “no selectivity” gets 25. What follows comes from the same states as the rates above. The precursor's uptake is how often an empty site gains it for at least a second. Where the bound molecule stays that long, every collision is assumed to count, less any that a calculated saddle before that state turns back. Otherwise it's the collisions times the chance of its likeliest reaction that leaves its central atom there. It has a range where a product can fall back or carry that atom off, or where the whole molecule, if it ignored its neighbours, would fill most sites but leaves within a second, as the further step that uses that state up takes a second or no time. Where r²SCAN+rVV10 has a by-product leave within that second, its calculated exit is the further step, and gives no range. By our own criterion the inhibitor stays where a lone molecule takes the layer's form within 100 s at 100 Pa, and then can't return to the gas within a second. A form that loses an H to a metal, or an acidic one to a bare metallic nitride's N or a metal's adsorbed O (whose hop to the metal is assumed), stays instead unless it's over 0.2 eV uphill in free energy, with that H adsorbed or gone as H₂ at 0.1 Pa, and always where we lack the H's energy. The layer is then taken to be complete, unless heat removes one of its molecules, or takes one over the top of a scission on a metal (other than a β hydrogen's), within a second, which may only thin it, and the precursor then has no rate. Nor has it where a form that wouldn't last crosses such a top, or loses one of two fragments other than H, sooner than it returns to the gas. Otherwise, where no form stays the surface is taken to be clean, though a few molecules may still break there, and where only another form does, whose layer wasn't calculated, the precursor has no rate. A layer is full by our own cut-off on what a further molecule gains, and a missing molecule's site is as it was before the inhibitor came. Further bonds, cross-links and reactions of a molecule's leftover ligands are left out, and only a few sorts of loss were searched. A form that has given off a by-product is assumed not to return, though on a hydroxylated oxide it might, by taking a neighbouring OH's proton.", "the_inhibitor's_fate": {"TiN(100)": {"note": "These leave out its decomposition, which has no calculated rate.", "r²SCAN+rVV10": ["stays unless it decomposes", "stays unless it decomposes", "stays unless it decomposes"], "rev-vdW-DF2": ["reacts too slowly to stay", "reacts too slowly to stay", "stays but may not fill its layer"], "optB88-vdW": ["stays unless it decomposes", "stays unless it decomposes", "stays unless it decomposes"]}, "SiO₂": {"r²SCAN+rVV10": ["reacts too slowly to stay", "reacts too slowly to stay", "reacts too slowly to stay"], "rev-vdW-DF2": ["reacts too slowly to stay", "reacts too slowly to stay", "reacts too slowly to stay"], "optB88-vdW": ["reacts too slowly to stay", "reacts too slowly to stay", "reacts too slowly to stay"], "HSE06-D3(BJ)": ["reacts too slowly to stay", "reacts too slowly to stay", "reacts too slowly to stay"], "ωB97M-V": ["reacts too slowly to stay", "reacts too slowly to stay", "reacts too slowly to stay"]}}, "log10_of_the_precursor's_uptake_on_TiN(100)_over_that_on_SiO₂": {"without the inhibitor": {"r²SCAN+rVV10": ["11.3 to 23.4", "10.0 to 22.0", "9.1 to 21.1"], "rev-vdW-DF2": ["12.2 to 24.7", "10.7 to 23.1", "9.6 to 21.9"], "optB88-vdW": ["10.1 to 22.2", "9.0 to 21.1", "8.2 to 20.3"], "spread": [2.5, 2.0, 1.6]}}, "at_250_C": {"the inhibitor": "By r²SCAN+rVV10, on TiN(100) the inhibitor stays unless it decomposes, and on SiO₂ it reacts too slowly to stay. On TiN(100) the layer's form lasts only if the H that it loses is carried off. On TiN(100) no rate is given for the layer's loss by heat or H₂. By rev-vdW-DF2, on TiN(100) it reacts too slowly to stay.", "without the inhibitor": "By r²SCAN+rVV10, on TiN(100) the precursor binds by 8.8 eV and stays, and is assumed to be taken up at every collision, which is an upper limit, as any barrier on its way in is left out. On TiN(100) its bound state already has a bond far longer than in the gas, and so is partly reacted. On SiO₂ the precursor is taken up by reacting (O–H* + RuO₄ → O–RuO₃(OH)*), at under 10^-10 s⁻¹, or at about 10^-6 s⁻¹ if that product, which can fall back, is used up at once. Its calculated uptake is at least tenfold faster on TiN(100) by all 3 methods."}}, "run_times": {"about": "Measured hours of all the calculations that this pair draws on, most of which other records share. A card is a GPU.", "programs": ["dft", "dft", "PET-MAD-S 1.6.0", "dft-python", "simple-dftd3 1.7"], "r²SCAN+rVV10": {"core_hours": 1238.94}, "rev-vdW-DF2": {"core_hours": 136.49}, "optB88-vdW": {"core_hours": 120.89}, "HSE06-D3(BJ)": {"core_hours": 0.22, "card_hours": 0.12}, "ωB97M-V": {"core_hours": 0.78, "card_hours": 0.21}, "searches, and other runs": {"core_hours": 403.68, "card_hours": 0.16}}}